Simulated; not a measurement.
{"formula": "AgCd2GaS4", "space_group": "Pmn2_1", "property": "Seebeck coefficient against doping and temperature", "of": {"carriers": "holes"}, "method": {"name": "Boltzmann equation at a constant relaxation time, on HSE06's bands with spin–orbit coupling, as our own script fitted them to its levels and r²SCAN's", "program": "The DFT code and BoltzTraP2 26.3.1", "known_error": "In our only tests with gaps over 1 eV in r²SCAN, on three oxides and TiCoSb, whose gaps reach 2.2 eV, it fell short of all 14 measured coefficients, typically by a third. Our checks add no k-points between the lines that a note describes, so a value can occasionally be off by several times what they show, above all where many bands cross near an edge, as in a supercell."}, "notes": ["Each mass is that of one parabolic band with as many holes and the same conductivity or Seebeck coefficient.", "The values without an axis are for grains of all orientations side by side.", "While one sign of carrier conducts, the coefficient depends on how the relaxation time changes with energy, and not on its length. The second set of values has scattering in proportion to the density of states, which in doped crystals missed measurements by more, nearly always falling short, and sometimes had the wrong sign.", "Doping only moves the Fermi level in the static crystal's bands, which is crude at 10²¹ per cm³. Phonon drag and polarons are left out, and whether the crystal can be so doped or so heated isn't calculated.", "The remaining notes are on the crystal's structure and ground state.", "r²SCAN puts Cu's and Ag's filled d levels too high, so such a compound's gap is typically 0.6 to 1.1 eV too narrow, and can close."], "values": {"net_doping_per_cm3": [1e+18, 1e+19, 1e+20, 1e+21], "seebeck_coefficient_microvolt_per_K": {"300 K": [527, 332, 162, 73], "600 K": [659, 462, 274, 123], "900 K": [729, 531, 336, 159]}, "seebeck_coefficient_with_scattering_by_density_of_states_microvolt_per_K": {"300 K": [457, 262, 90, 26], "600 K": [564, 366, 179, 49], "900 K": [634, 436, 243, 80]}, "seebeck_coefficient_by_axis_microvolt_per_K": {"a": {"300 K": [575, 379, 198, 74], "600 K": [687, 489, 296, 123], "900 K": [743, 544, 348, 163]}, "b": {"300 K": [502, 307, 135, 59], "600 K": [625, 428, 241, 106], "900 K": [700, 502, 309, 142]}, "c": {"300 K": [563, 367, 195, 86], "600 K": [698, 500, 308, 140], "900 K": [756, 558, 361, 175]}}, "conductivity_over_relaxation_time_1e18_per_ohm_m_s": {"300 K": [0.027, 0.26, 2.3, 18], "600 K": [0.02, 0.2, 1.9, 16], "900 K": [0.016, 0.16, 1.6, 14]}, "conductivity_over_relaxation_time_by_axis_1e18_per_ohm_m_s": {"a": {"300 K": [0.014, 0.14, 1.5, 16], "600 K": [0.015, 0.15, 1.5, 14], "900 K": [0.013, 0.13, 1.3, 12]}, "b": {"300 K": [0.051, 0.49, 3.9, 19], "600 K": [0.03, 0.3, 2.7, 17], "900 K": [0.021, 0.2, 2.0, 15]}, "c": {"300 K": [0.015, 0.15, 1.6, 18], "600 K": [0.016, 0.16, 1.6, 16], "900 K": [0.015, 0.15, 1.5, 14]}}, "fermi_level_below_the_valence_band_top_eV": {"300 K": [-0.1, -0.03, 0.04, 0.18], "600 K": [-0.26, -0.14, -0.01, 0.16], "900 K": [-0.46, -0.28, -0.1, 0.12]}, "conductivity_mass_in_electron_masses": {"300 K": [1.1, 1.1, 1.2, 1.6], "600 K": [1.4, 1.4, 1.5, 1.8], "900 K": [1.7, 1.7, 1.8, 2.1]}, "seebeck_mass_in_electron_masses": {"300 K": [1.3, 1.3, 1.5, 2.5], "600 K": [1.8, 1.8, 1.9, 2.3], "900 K": [2.1, 2.1, 2.1, 2.2]}, "highest_power_factor_over_relaxation_time_1e10_W_per_m_K2_s": {"300 K": 9.4, "600 K": 24, "900 K": 34}, "doping_at_that_power_factor_per_cm3": {"300 K": 9e+20, "600 K": 8e+20, "900 K": 9e+20}, "seebeck_coefficient_at_that_power_factor_microvolt_per_K": {"300 K": 78, "600 K": 136, "900 K": 165}, "with_a_coefficient_of_at_least_100_microvolt_per_K": {"highest_power_factor_over_relaxation_time_1e10_W_per_m_K2_s": {"300 K": 8.5}, "doping_at_that_power_factor_per_cm3": {"300 K": 4e+20}, "seebeck_coefficient_at_that_power_factor_microvolt_per_K": {"300 K": 101}}, "gap_of_these_bands_eV": 2.22}, "structure": {"cell": {"a": 8.178, "b": 6.926, "c": 6.631}, "sites": [["Ag", "2a", 0, 0.1596, 0], ["Cd", "4b", 0.2472, 0.3239, 0.496], ["Ga", "2a", 0, 0.8228, 0.4998], ["S", "2a", 0, 0.1338, 0.6146], ["S", "2a", 0, 0.8201, 0.1557], ["S", "4b", 0.2324, 0.6749, 0.6125]], "relaxed_in": "r²SCAN", "starting_structure": "a measured one from the Crystallography Open Database"}, "ground_state": {"method": "r²SCAN", "program": "dft", "energy_above_hull_meV_per_atom": 0, "magnetic_order": "none"}, "notes_on_the_results": {"notes": ["The bands are r²SCAN's, corrected by a fit to HSE06's own levels at 36 k-points. Near the edges the fit misses a point that is left out of it by about 4 meV, on average.", "The bands have a gap of 2.22 eV, against a gap of 1.58 eV in r²SCAN with spin–orbit coupling.", "Within 0.3 eV of their top, the valence bands have maxima at Γ (one valley), at Γ (one valley, 0.09 eV lower), at Γ (one valley, 0.11 eV lower) and at the zone-boundary point k = (0.5, 0, 0) (one valley, 0.29 eV lower). Here k is in the reciprocal axes of the conventional cell. Valleys with a barrier of under 15 meV between them count as one. Where two bands cross, the interpolation can make the crossing look like a valley.", "The sums count the calculated bands' states within 1.2 eV of the band edges, with BoltzTraP2's limit on the Fermi function's argument (fd._FD_XMAX) set to 60. For the second set, our script finds the mean squared velocity at each energy in bins of 0.005 meV, on up to eight randomly shifted k-meshes.", "BoltzTraP2 interpolated the bands from 325 k-points that symmetry leaves distinct, and misses further points near the edges by about 1 meV. The crystal's lattice planes lie up to 8.2 Å apart, so each k-point near a band edge was put on a line of 12 across the zone, at right angles to those planes. As a check, the sums were repeated with lines of half as many, and with a Fourier series that is smoother from one line to the next, each time with other random shifts. That changes the given tables of Seebeck coefficients and conductivities by 3% or less, with a coefficient's size taken as at least 86 μV/K and at most 500.", "The highest power factor is sought among the dopings of 10¹⁷ to 10²¹ per cm³ that give the coefficient the carriers' own sign, and leave the Fermi level within 0.5 eV of the gap. At 300 K its coefficient is under 100 μV/K in size, so the carriers' own conduction of heat would leave a poor thermoelectric."]}, "run_times": {"this_property": ["r²SCAN+SOC single point with band energies, 9 runs (16 atoms, 36 k-points): from 24 s (bands at 3 k-points) to 5.7 min (bands at 79 k-points) on 16 vCPUs, summing to 17 min.", "Gaussian-process model of a hybrid's correction to the bands, 3 runs: 1 to 2 s each on 4 vCPUs (AMD EPYC), summing to 4 s.", "HSE06+SOC single point with band energies, 4 runs (16 atoms, 12 k-points, light settings): from 98 s (bands at 6 k-points) to 3.7 min (bands at 9 k-points) on 32 vCPUs (AMD EPYC), summing to 11 min.", "BoltzTraP2, band interpolation and Boltzmann transport, 3 runs (16 atoms, 18 bands): from 22 s (325 irreducible k-points) to 31 s (229 irreducible k-points) on 4 vCPUs (AMD EPYC), summing to 84 s.", "BoltzTraP2, band interpolation and search for valleys (16 atoms, 18 bands, 96 irreducible k-points): 9 s on 4 vCPUs (AMD EPYC).", "Together these used 10 vCPU-hours."]}}